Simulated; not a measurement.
{"formula": "ScTaV2O6", "space_group": "R3", "property": "surface energy and band edges", "of": {"face": "(0 0 0 1)", "terminations": ["Sc, with 3 O at 0.94 Å beneath it as cut", "V, with 3 O at 1.00 Å beneath it as cut"]}, "method": {"name": "r²SCAN+U (U = 1 eV on V) on a slab, with HSE06 for the band edges that are marked so", "program": "dft"}, "notes": ["The cut breaks 12.7 Sc–O (2.23 Å) and 12.7 V–O (2.12 Å) bonds per nm², for the two new faces together.", "The slab's two sides differ, so its energy and stress are their means, and any pair of numbers is in the order of the terminations.", "With a U, the d or f electrons at a face may have several states, and no other was sought.", "The slab is bare and stoichiometric. A learned potential (PET-OMat) chose its cut and starting positions, from which r²SCAN+U relaxed it, with its middle held.", "The values leave out spin–orbit coupling.", "The remaining notes are on the crystal's structure and ground state.", "In our tests on oxides, the gap in r²SCAN with a U missed measured ones by 0.5 eV on average, and was about as often too wide as too narrow.", "r²SCAN+U can choose the wrong magnetic order, or give one to a crystal that really has none."], "caution": "Some of these results are doubtful; see the notes after them.", "structure": {"cell": {"a": 5.225, "c": 14.32}, "sites": [["Sc", "3a", 0, 0, 0], ["Ta", "3a", 0, 0, 0.4961], ["V", "3a", 0, 0, 0.2979], ["V", "3a", 0, 0, 0.7978], ["O", "9b", 0.0304, 0.6892, 0.5613], ["O", "9b", 0.0417, 0.3651, 0.0658]], "relaxed_in": "r²SCAN+U (U = 1 eV on V)", "starting_structure": "a calculated one from the Alexandria database", "slab": {"atoms": 50, "thickness_A": 23.9, "surface_cell": {"a": 5.22, "b": 5.22, "gamma": 120.0}}}, "values": {"mean_surface_energy_J_per_m2": null, "ionisation_energy_eV": null, "electron_affinity_eV": null}, "ground_state": {"method": "r²SCAN+U", "program": "dft", "energy_above_hull_meV_per_atom": 6, "magnetic_order": "ferrimagnetic"}, "notes_on_the_results": {"notes": ["The slab, or the cell that it's set against, may not have kept the crystal's state of spins and orbitals, since the slab has under a quarter of that cell's gap. So its figures are unreliable, and none is given as a value.", "The remaining notes are on the crystal's structure and ground state.", "The lowest calculated mixture of competing phases rests on the fitted energy of V, with which that metal's compounds are usually off by 0.1 eV for each of its atoms, and seldom by over 0.3. Alloys and other metal-rich compounds of V are left out in r²SCAN+U, and one of them might lower the mixture.", "Its opposed V moments are equal, as in an antiferromagnet, and it counts as ferrimagnetic only because no symmetry relates their sites."], "on_the_method": {"known_error": "None applies, since it gives no value."}}, "run_times": {"this_property": ["The learned potential PET-OMat, first guess at the structure, which DFT may not use (10 atoms): 9 s on 4 vCPUs (Intel Xeon).", "The learned potential PET-OMat, screening and relaxations of candidate slabs, 4 runs (at most 96 atoms): from 69 s (1 face) to 4.2 min (14 faces) on 16 vCPUs, summing to 9.3 min.", "r²SCAN+U single point, 23 runs (spin-polarised): from 26 s (20 atoms, 63 k-points) to 20 min (60 atoms, 88 k-points, cell with vacuum) on 16 vCPUs, summing to 1.8 h.", "r²SCAN+U single point, 4 runs (10 atoms, spin-polarised): from 33 s to 48 s (both of those: 96 k-points) on 4 vCPUs (Intel Xeon), summing to 2.5 min.", "r²SCAN+U single point, 2 runs (100 atoms, 64 k-points, spin-polarised, cell with vacuum): 18 to 25 min each on 32 vCPUs (Intel Xeon).", "r²SCAN+U relaxation in a fixed cell, 6 runs (spin-polarised, cell with vacuum): from 52 s (30 atoms, 49 k-points, 5 steps) to 26 min (100 atoms, 25 k-points, 5 steps) on 16 vCPUs, summing to 43 min.", "r²SCAN+U single point with band energies (50 atoms, 121 k-points, bands at 14 k-points, spin-polarised, cell with vacuum): 2.9 min on 16 vCPUs (Intel Xeon).", "r²SCAN+U single point with band energies (10 atoms, 4×4×4 k-mesh, bands at 1 k-point, spin-polarised): 15 s on 4 vCPUs (Intel Xeon).", "r²SCAN+U single point with band energies (100 atoms, 64 k-points, bands at 20 k-points, spin-polarised, cell with vacuum): 21 min on 32 vCPUs (Intel Xeon).", "HSE06 single point with band energies (10 atoms, 4×4×4 k-mesh, bands at 4 k-points, spin-polarised): 36 s on 16 vCPUs (AMD EPYC).", "HSE06 single point (30 atoms, 16 k-points, spin-polarised, cell with vacuum): 52 min on 16 vCPUs (Intel Xeon).", "HSE06 single point (60 atoms, 9 k-points, spin-polarised, cell with vacuum): 25 min on 16 vCPUs (Intel Xeon).", "Together these used 99 vCPU-hours.", "These runs were for 6 cuts of its faces together."]}}